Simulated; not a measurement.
{"formula": "Sn2TeSe6", "space_group": "C2/m", "property": "point defect", "of": {"defect": "Se vacancy", "site": ["Se", "4i", 0.1725, 0, 0.0898]}, "method": {"name": "r²SCAN+rVV10 supercell at one k-point, searched from several starting structures in PBEsol, corrected for its size, and set against HSE06's band edges", "program": "VASP 6.6.1, with our DFT code for the band edges and the permittivity, and pydefect 0.10.1 for the correction", "known_error": "Seven anion vacancies' levels were 0.6 eV from measured ones on average; formation energies were 0.5 eV off for Schottky and Frenkel pairs, nearly all in halides, and a like calculation of neutral oxygen vacancies was 0.8 eV off."}, "notes": ["Charges from +2 to 0 were calculated, in a supercell of 54 atoms whose images lie 11.6 Å apart. There, at one mean-value k-point, away from Γ, VASP relaxed nine defect structures with PBEsol, and then, with r²SCAN+rVV10, the best at each charge that the defect held. A relaxation stops, often at its first step in the second functional, once it is predicted to gain under 4 meV more in the first or 8 meV in the second, and that gain is counted. One that runs out of steps may have up to 50 meV left. The size correction (after Kumagai and Oba) uses a static permittivity of 9 to 66 by axis. Of three sites it is on the one that is lowest at a charge of +2, by 0.11 and 0.15 eV in PBEsol. Its other charges were started only there, and on another site its levels may differ."], "caution": "Some of these results are doubtful; see the notes after them.", "values": {"host_band_gap_eV": 0.59, "stable_charges": [2, 0], "further_charges_may_be_stable": true, "transition_levels": [{"charges": "+2/0", "above_valence_band_eV": 0.29, "below_conduction_band_eV": 0.3}], "formation_energy_with_fermi_level_at_valence_band_top_eV": {"+2": 0.92, "+1": 1.29, "0": 1.49}, "formation_energy_with_fermi_level_in_mid_gap_eV": 1.49, "growth_for_these_energies": {"favours_the_defect": "most", "chemical_potentials_from_elements_at_0_K_eV": {"Se": -0.02}, "in_equilibrium_with": ["the phases into which the crystal would decompose, in its place", "elemental Te", "solid TeSe₂ from the Materials Project"]}, "opposite_growth": {"chemical_potentials_from_elements_at_0_K_eV": {"Se": 0.0}, "in_equilibrium_with": ["the phases into which the crystal would decompose, in its place", "elemental Se"], "adds_to_formation_energy_eV": 0.02}, "capture_of_a_carrier": {"charge_before": 1, "captures": "hole", "zero_phonon_line_eV": 0.37, "relaxation_energy_eV": 0.46, "mean_phonon_energy_meV": 12, "huang_rhys_factor": 38.0, "classical_barrier_to_nonradiative_capture_eV": 0.0, "emission_peak_if_radiative_eV": null, "emission_width_at_300_K_eV": null}}, "structure": {"cell": {"a": 16.674, "b": 3.864, "c": 7.734, "beta": 103.06}, "sites": [["Sn", "4i", 0.3327, 0, 0.6649], ["Te", "2a", 0, 0, 0], ["Se", "4i", 0.1725, 0, 0.0898], ["Se", "4i", 0.166, 0, 0.5824], ["Se", "4i", 0.5002, 0, 0.7376]], "relaxed_in": "r²SCAN+rVV10", "starting_structure": "a calculated one from the Alexandria database"}, "ground_state": {"method": "r²SCAN+rVV10", "program": "our DFT code", "energy_above_hull_meV_per_atom": 8, "magnetic_order": "none"}, "notes_on_the_results": {"notes": ["Aligned by the mean electrostatic potential, HSE06's valence-band top lies 0.12 eV below r²SCAN+rVV10's, and its conduction-band bottom 0.16 eV above r²SCAN+rVV10's, whose gap is 0.31 eV with the supercell's settings. These values leave out spin–orbit coupling, which hardly changes the ground state's gap. Unless it is said below, a deep level stays put while those edges move, so its depth changes by that edge's shift.", "The level (+2/0) takes more than one electron at once, but there the charge +1 lies 0.09 eV higher, so near that a negative U isn't shown.", "At a charge of +2, its 2 nearest Sn (at first 2.72 Å away) move about 0.35 Å outwards, and its nearest Te (at first 2.80 Å away) moves about 0.05 Å inwards. At a charge of 0, its 2 nearest Sn (at first 2.72 Å away) move by up to 0.5 Å outwards and 0.3 Å inwards, and its nearest Te (at first 2.80 Å away) moves about 0.1 Å inwards.", "These energies put the crystal 8 meV per atom above its competing phases of other formulas, which is within the functional's error, so it is taken as level with them, which narrows the chemical potentials' range or fixes them.", "At a charge of +1 the defect can capture a hole from the valence-band top, which frees 0.37 eV. The atoms then move, by 5.8 amu^½ Å in mass-weighted distance, and give 0.46 eV to phonons, which is more than that, so it gives off no light. Of that relaxation, 0.07 eV is the correction for the cell's size, mostly for the ions' polarisation beyond it. The motion and its forces are only those within the cell. By the forces that set off that motion, the phonons' mean energy is 12 meV, and so the Huang–Rhys factor is 38. The two states' parabolas cross 0.00 eV up, which is the classical barrier to capture without light. Any error in HSE06's gap passes into these energies. This capture is at the level (+2/+1), 0.37 eV above the valence-band top and 0.22 eV below the conduction-band bottom. That isn't among the levels above, since the state at a charge of +1 misses being stable by 0.09 eV where it comes nearest. In that state, with one unpaired electron and 80% of the atoms' spin on one Sn and four Se, its 2 nearest Sn (at first 2.72 Å away) move by up to 0.4 Å outwards, and its nearest Te (at first 2.80 Å away) moves about 0.05 Å inwards. Stiff modes rule the phonons' mean energy, so the Huang–Rhys factor is a lower bound. In our tests in GaN, this method's emission peaks were 0.15 to 0.9 eV too low.", "No run was made at a negative charge, since the search stops where PBEsol shows no level of the defect's own for more electrons, so such a state isn't ruled out. That near the valence-band top, and at so high a charge, (+2/0) may not lie in the gap at all, given the error of the correction for the cell's size.", "A separate search, for the crystal's doping limits, found this defect lower, with a formation energy at the valence-band top of 2.52 eV at a charge of −2, though perhaps on another site. So a stable charge or a level may be missing or wrong here.", "The remaining notes are on the crystal's structure and ground state.", "In r²SCAN+rVV10, a gap as narrow as this crystal's is often half the real one, or less."]}, "run_times": {"this_property": ["Our DFT code, r²SCAN single point, 2 runs (9 atoms): 8 s (36 k-points) and 15 s (160 k-points) on 4 vCPUs (AMD EPYC).", "Our DFT code, r²SCAN single point with band energies (9 atoms, 96 k-points, bands at 170 k-points): 19 s on 16 vCPUs (AMD EPYC).", "Our DFT code, r²SCAN single point with band energies (9 atoms, 96 k-points, bands at 53 k-points): 19 s on 4 vCPUs (AMD EPYC).", "Our DFT code, HSE06 single point with band energies (9 atoms, 80 k-points, bands at 6 k-points): 4.0 min on 16 vCPUs (Intel Xeon).", "Our DFT code, r²SCAN single point with band energies (9 atoms, 96 k-points, bands at 4 k-points): 20 s on 4 vCPUs (Intel Xeon).", "Our DFT code, r²SCAN DFPT Γ-point phonons, permittivity and Born charges with their ground state (9 atoms, 96 k-points, 288-point k-mesh for the density and further k-points of its own for the field's response): 4.3 min on 16 vCPUs (Intel Xeon).", "pydefect, finite-size charge corrections, 10 runs: 2 to 3 s each on 4 vCPUs, summing to 25 s.", "Its runs, timed or not, include those on the perfect crystal, and any on an element, but not those behind its hull of competing phases."]}}